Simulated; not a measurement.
{"formula": "Fr2SiCl6", "space_group": "Fm-3m", "property": "electric field gradients and quadrupole couplings", "method": {"name": "r²SCAN+rVV10", "program": "dft", "known_error": "In our tests on 74 crystals, 83 quadrupole couplings of various elements lay typically 10% from the measured ones, and within 25% four times in five, though small ones can be far off."}, "notes": ["The gradients are for atoms at rest. Vzz is the tensor's principal value of largest size. A coupling is the size of eQVzz/h, for the isotope's tabulated quadrupole moment Q (Stone, IAEA, INDC(NDS)-0833, 2021).", "The values leave out spin–orbit coupling.", "The remaining notes are on the crystal's structure and ground state.", "Nearly all the compounds of Fr from which the hull is built are copies of like elements' compounds, so a missing competing phase is likelier than usual.", "The gap of a halide in r²SCAN+rVV10 is typically 25 to 35% too narrow, by our tests."], "values": {"sites": {"Fr": {"Vzz_1e21_V_per_m2": 0.0}, "Si": {"Vzz_1e21_V_per_m2": 0.0}, "Cl": {"Vzz_1e21_V_per_m2": 18.9, "asymmetry": 0.0, "Vzz_axis": "along ⟨100⟩ (towards a neighbouring Si)", "isotope": "35Cl", "quadrupole_coupling_size_MHz": 37.4, "highest_NQR_line_MHz": 18.7}}}, "structure": {"cell": {"a": 10.273}, "sites": [["Fr", "8c", 0.25, 0.25, 0.25], ["Si", "4a", 0, 0, 0], ["Cl", "24e", 0.2173, 0, 0]], "relaxed_in": "r²SCAN+rVV10", "starting_structure": "a guess, made by putting other elements into another crystal's structure, with its cell estimated from like compounds, by learned potentials and a fit to DFT's volumes"}, "ground_state": {"method": "r²SCAN+rVV10", "program": "dft", "energy_above_hull_meV_per_atom": 0, "magnetic_order": "none"}, "notes_on_the_results": {"notes": ["Among the atoms of Cl, Vzz lies along 3 different directions.", "By Löwdin's projections, Cl's p orbital along the axis of Vzz holds 1.59 electrons, and the two across it 1.95 each on average. These counts move charge from anions to cations, so they compare only between sites with like neighbours, and to about 0.03 electron. In our tests such counts followed large changes of a gradient, but not always those of about 10%."]}, "run_times": {"this_property": ["r²SCAN+rVV10 single point with electric field gradients (9 atoms, 5×5×5 k-mesh): 12 s on 4 vCPUs (Intel Xeon).", "r²SCAN+rVV10 single point (9 atoms, 5×5×5 k-mesh): 18 s on 4 vCPUs (Intel Xeon).", "Together these used 2.0 vCPU-minutes."]}}